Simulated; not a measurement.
{"formula": "HfNb3O6", "space_group": "R-3", "property": "surface energy and band edges", "of": {"face": "(2 1 -3 4)", "termination": "Hf0.5Nb0.5O2 (out of HfNb3O6), with Hf0.5Nb2.5O4 (out of HfNb3O6) at 2.13 Å and HfNb3O6 at 4.27 Å beneath it as cut"}, "method": {"name": "r²SCAN on a slab, with HSE06 for the band edges that are marked so", "program": "dft", "known_error": "In our tests on ten faces, ionisation energies were on average 0.4 eV off in HSE06 and 0.8 in r²SCAN, and up to 1.1 and 1.7 too low (MgO), and seven faces' affinities 0.3 and 0.4 eV off on average, and up to 0.9 and 1.2; the surface energy is untested."}, "notes": ["The cut isn't flat, but goes round some atoms.", "The cut breaks 6.2 Hf–O (2.01 Å) and 6.2 Nb–O (2.30 Å) bonds per nm², for the two new faces together.", "The slab is bare and stoichiometric. A learned potential (PET-OMat) chose its cut and starting positions, from which r²SCAN relaxed it, with its middle held. A reconstruction may have been missed.", "The values leave out spin–orbit coupling.", "The remaining notes are on the crystal's structure and ground state.", "The gap in r²SCAN is typically 20 to 30% too narrow, by our tests."], "structure": {"cell": {"a": 8.152, "c": 14.552}, "sites": [["Hf", "6c", 0, 0, 0.2246], ["Nb", "18f", 0.0212, 0.2101, 0.4226], ["O", "18f", 0.0223, 0.2041, 0.6726], ["O", "18f", 0.0818, 0.5043, 0.8306]], "relaxed_in": "r²SCAN", "starting_structure": "a guess, made by putting other elements into another crystal's structure, and relaxing or resizing it with learned potentials", "slab": {"atoms": 160, "thickness_A": 17.2, "surface_cell": {"a": 6.76, "b": 19.44, "gamma": 80.9}}}, "values": {"surface_energy_J_per_m2": 1.43, "ionisation_energy_eV": 3.61, "electron_affinity_eV": 2.34, "ionisation_energy_hse06_eV": 3.92, "electron_affinity_hse06_eV": 1.92, "gap_at_face_eV": 1.27, "tensile_surface_stress_averaged_over_directions_N_per_m": -0.2, "outer_atoms_move_out_from_slab_middle_A": {"O": 0.02, "Nb": -0.01, "Hf": -0.26}}, "ground_state": {"method": "r²SCAN", "program": "dft", "energy_above_hull_meV_per_atom": 0, "magnetic_order": "none"}, "notes_on_the_results": {"notes": ["Another cut of this face gives 1.53 J/m²."]}, "run_times": {"this_property": ["The learned potential PET-OMat, first guess at the structure, which DFT may not use (20 atoms): 12 s on 4 vCPUs (AMD EPYC).", "The learned potential PET-OMat, screening and relaxations of candidate slabs, 4 runs: from 77 s (at most 128 atoms, 1 face) to 7.9 min (at most 128 atoms, 14 faces) on 16 vCPUs (AMD EPYC), summing to 16 min.", "r²SCAN relaxation in a fixed cell, 9 runs (cell with vacuum): from 21 s (40 atoms, 9 k-points, 6 steps) to 9.3 min (160 atoms, 12 k-points, 10 steps) on 16 vCPUs (AMD EPYC), summing to 21 min.", "r²SCAN single point, 11 runs: from 14 s (40 atoms, 9 k-points, cell with vacuum) to 5.3 min (160 atoms, 24 k-points, cell with vacuum) on 16 vCPUs (AMD EPYC), summing to 15 min.", "r²SCAN single point, 4 runs: from 17 s (20 atoms, 36 k-points) to 44 s (20 atoms, 72 k-points) on 4 vCPUs (AMD EPYC), summing to 2.0 min.", "r²SCAN single point with band energies, 4 runs (cell with vacuum): from 40 s (60 atoms, 9 k-points, bands at 20 k-points) to 7.1 min (160 atoms, 24 k-points, bands at 11 k-points) on 16 vCPUs (AMD EPYC), summing to 14 min.", "r²SCAN single point with band energies, 2 runs (20 atoms, bands at 1 k-point): 9 s (3×3×3 k-mesh) and 12 s (4×4×4 k-mesh) on 4 vCPUs (AMD EPYC).", "HSE06 single point with band energies (20 atoms, 4×4×4 k-mesh, bands at 1 k-point): 58 s on 16 vCPUs (AMD EPYC).", "HSE06 single point (40 atoms, 4 k-points, cell with vacuum): 7.9 min on 16 vCPUs (AMD EPYC).", "r²SCAN single point (100 atoms, 6 k-points, cell with vacuum): 45 s on 16 vCPUs (AMD EPYC).", "HSE06 single point, 3 runs (cell with vacuum): from 91 s (60 atoms, 4 k-points) to 12 min (100 atoms, 6 k-points) on 16 vCPUs (AMD EPYC), summing to 15 min.", "Together these used 24 vCPU-hours.", "These runs were for 4 cuts of its faces together."]}}